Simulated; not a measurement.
{"formula": "Cu3TiS4", "space_group": "P-43m", "property": "relaxed structure and formation energy", "method": {"name": "r²SCAN", "program": "dft", "known_error": "On compounds other than oxides and halides in our tests, it missed measured formation enthalpies by 0.06 eV per atom and volumes by 1.6% on average. Its competing phases and elements may have used any of our builds. Put on one zero, their energies agreed within 0.13 meV per atom in nine of ten, but about one magnetic run in fifty ended in another state."}, "notes": ["A learned potential took the relaxation's first steps, and DFT finished it. No distortion of lower symmetry was looked for, except any that an order of spins or orbitals brings, so the crystal may be unstable against one.", "The hull is built from a list of measured and predicted phases of these elements, in the same method. Most of those were relaxed by a learned potential and then loosely by DFT, which in a few left the potential's cell as it was.", "In our tests the cohesive energies of 22 transition metals missed by 0.4 eV per atom on average, and a compound carries its elements' errors in proportion.", "The states at the Fermi level are averaged over about 0.1 eV.", "The formation energy is relative to fcc Cu, ω-Ti (lower in r²SCAN than its usual form) and orthorhombic S₈.", "Our list of phases has no other structure of this formula, so none was compared."], "caution": "Some of these results are doubtful; see the notes after them.", "structure": {"cell": {"a": 5.444}, "sites": [["Cu", "3c", 0, 0.5, 0.5], ["Ti", "1b", 0.5, 0.5, 0.5], ["S", "4e", 0.2596, 0.2596, 0.2596]], "relaxed_in": "r²SCAN", "before_relaxation": {"source": "a calculated one, made by putting other elements into a structure from the Materials Project or the Crystallography Open Database and relaxing it with the learned potential PET-OMat", "space_group": "P-43m", "cell": {"a": 5.473}, "sites": [["Cu", "3c", 0, 0.5, 0.5], ["Ti", "1b", 0.5, 0.5, 0.5], ["S", "4e", 0.2595, 0.2595, 0.2595]]}}, "values": {"formation_energy_eV_per_atom": -0.747, "energy_above_hull_meV_per_atom": 20, "cohesive_energy_eV_per_atom": 4.27, "band_gap_eV": 0.0, "states_at_fermi_level_per_eV_per_atom": 0.88, "unenhanced_sommerfeld_coefficient_mJ_per_K2_per_mol_of_atoms": 2.07, "density_g_per_cm3": 3.77, "volume_Å3_per_atom": 20.17, "magnetic_order": "ferromagnetic", "kind_of_order_is_decided_in_this_method": true, "net_moment_μB_per_formula_unit": 0.81, "dimensions_of_bonding": 3, "is_polar": false, "nearest_neighbours_Å": {"Ti–S": 2.27, "Cu–S": 2.33}, "neighbours": {"Cu": "4 S at 2.33 Å and 2 Ti at 2.72 Å [CuS₄ tetrahedron, angles 105 to 112°]", "Ti": "4 S at 2.27 Å and 6 Cu at 2.72 Å [TiS₄ tetrahedron]", "S": "1 Ti at 2.27 Å and 3 Cu at 2.33 Å"}, "shortest_distances_of_other_pairs_Å": {"Cu–Cu": 3.85}, "lowest_mixture_of_other_formulas": [{"formula": "Cu4TiS4", "space_group": "I-42m", "share_of_atoms": 0.375, "formation_energy_eV_per_atom": -0.729, "structure_is_from": "the Materials Project"}, {"formula": "CuS", "space_group": "R-3m", "share_of_atoms": 0.333, "formation_energy_eV_per_atom": -0.293, "structure_is_from": "our own calculations"}, {"formula": "CuTi2S4", "space_group": "Fd-3m", "share_of_atoms": 0.292, "formation_energy_eV_per_atom": -1.359, "structure_is_from": "the Materials Project"}], "energy_above_that_mixture_meV_per_atom": 20}, "notes_on_the_results": {"notes": ["Through its 4 S, Cu shares edges with 2 Ti, and corners with 8 Cu (Cu–S–Cu 111°). Through its 4 S, Ti shares edges with 6 Cu.", "The CuS in the mixture lies 8 meV per atom below a measured form, which is in space group P6_3/mmc (COD 9009723).", "The relaxed crystal is itself among the listed phases, one from Alexandria.", "DFT often gives a metal weak moments that the real one lacks, so this one's may not be real."]}, "run_times": {"relaxation_and_ground_state": ["r²SCAN single point, 11 runs: from 6 s (8 atoms, 256 k-points, light settings) to 2.5 min (16 atoms, 128 k-points, spin-polarised, light settings) on 4 vCPUs, summing to 5.3 min.", "r²SCAN relaxation (8 atoms, 256 k-points, spin-polarised, 3 steps): 10 s on 4 vCPUs (AMD EPYC).", "r²SCAN relaxation (8 atoms, 256 k-points, 4 steps): 5 s on 16 vCPUs (AMD EPYC).", "r²SCAN single point with band energies, 3 runs (8 atoms, 9×9×9 k-mesh, spin-polarised): from 13 s (bands at 7 k-points) to 21 s (bands at 68 k-points) on 4 vCPUs, summing to 53 s.", "Together these used 27 vCPU-minutes."]}}